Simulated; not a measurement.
{"formula": "Ti3Pd2Sn3", "space_group": "P-62m", "property": "plasma frequency and Fermi velocity", "method": {"name": "r²SCAN", "program": "The DFT code and BoltzTraP2 26.3.1", "known_error": "In our tests on 28 metals, its plasma frequencies missed the measured ones by 13% in the median and were mostly too high, most of all in the magnets Fe and FeSn, at 1.7 and 2.6 times the measured."}, "notes": ["BoltzTraP2 interpolated the bands from 140 irreducible k-points. The sums over the Fermi surface are at 300 K, without spin–orbit coupling. The plasma frequency is Drude's, unscreened. All electrons are taken to have one mean free path λ, which isn't calculated. Correlations that make electrons heavier are left out.", "These are the figures of the magnetic order that is given, and can change much with that order."], "caution": "The crystal's structure or ground state is in some doubt; see the notes after the results.", "values": {"plasma_frequency_eV": 2.21, "rms_fermi_velocity_1e5_m_per_s": 2.65, "resistivity_times_mean_free_path_1e-16_ohm_m2": 28.5, "lowest_plasma_frequency_eV": 2.0, "highest_plasma_frequency_eV": 2.58, "resistivity_times_mean_free_path_along_best_axis_1e-16_ohm_m2": 20.9, "resistivity_times_mean_free_path_along_worst_axis_1e-16_ohm_m2": 34.7}, "structure": {"cell": {"a": 7.498, "c": 3.014}, "sites": [["Ti", "3f", 0.3737, 0, 0], ["Pd", "2d", "1/3", "2/3", 0.5], ["Sn", "3g", 0.7373, 0, 0.5]], "relaxed_in": "r²SCAN", "starting_structure": "a calculated one from the Alexandria database"}, "ground_state": {"method": "r²SCAN", "program": "dft", "energy_above_hull_meV_per_atom": 110, "magnetic_order": "antiferromagnetic"}, "notes_on_the_results": {"notes": ["The plasma frequency is 2.00 eV in the ab plane and 2.58 along c, with a root mean square of 2.21. On their own k-mesh, these sums have 0.49 states per eV and atom at the Fermi level.", "The resistivity times λ is 34.7 × 10⁻¹⁶ Ω m² in the ab plane and 20.9 along c, with a harmonic mean of 28.5.", "The remaining notes are on the crystal's structure and ground state.", "DFT often gives a metal weak moments that the real one lacks, so this one's may not be real."]}, "run_times": {"this_property": ["r²SCAN single point with band energies, 3 runs (16 atoms, 384 k-points, spin-polarised): from 53 s (bands at 140 k-points) to 2.4 min (bands at 320 k-points) on 16 vCPUs (AMD EPYC), summing to 4.2 min.", "BoltzTraP2, band interpolation and Boltzmann transport, 2 runs (16 atoms, 20 bands): 6 s (60 irreducible k-points) and 7 s (140 irreducible k-points) on 4 vCPUs (Intel Xeon).", "Together these used 68 vCPU-minutes."]}}